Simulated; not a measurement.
{"formula": "LiInTeS", "space_group": "Cc", "property": "orbital make-up of the electronic states", "method": {"name": "r²SCAN+rVV10, with Löwdin's projections of the states", "program": "our DFT code", "known_error": "In our tests on 61 crystals, our DFT code and VASP agreed within 0.05 eV on a centre and 1 point on a share nine times in ten, but another choice of orbitals often changes a share by 10 to 60% of itself, and typically moves a centre by 0.1 eV, or by 0.3 for an early metal's d and 0.7 for a metal's p."}, "notes": ["Our DFT code projects the states on free atoms' orbitals, made orthogonal by Löwdin's method, and our own script averages over energy, so counts and shares are approximate.", "A shell's centre is the mean energy of the middle 80% of its filled states, over all its element's atoms, and its marks are the means around their 10% and 90% points. Its count includes its share of the bonds, so a formally empty shell has one too.", "Energies are from the valence-band top, and states are counted down to −17 eV. A shell may have gaps between its marks, so its centre is a mean and needn't be a level. Weight in a distant band can pull a mark far out, and the centre too.", "The shares of the highest filled and the lowest empty state are means over any states that are degenerate with them. Those within 0.3 eV can differ, since a flatter band nearby can outweigh that state.", "The rest of the states lies in shells that aren't named, such as most elements' outer s, or in no orbital, as between the atoms. Most metals' empty p shells aren't projected on, so their neighbours' counts and shares take in part of that weight.", "These states are calculated without spin–orbit coupling, which would split In 5p and Te 5p.", "The remaining notes are on the crystal's structure and ground state.", "The gap in r²SCAN+rVV10 is typically 20 to 30% too narrow, by our tests."], "structure": {"cell": {"a": 8.57, "b": 8.582, "c": 7.214, "beta": 125.02}, "sites": [["Li", "4a", 0, 0.1574, 0], ["In", "4a", 0.0437, 0.3868, 0.5018], ["Te", "4a", 0.1485, 0.1146, 0.7517], ["S", "4a", 0.1568, 0.3779, 0.251]], "relaxed_in": "r²SCAN+rVV10", "starting_structure": "a calculated one from the Open Quantum Materials Database"}, "values": {"filled_shells": {"In 5s": {"electrons_per_atom": 1.0, "centre_eV": -5.88, "lower_mark_eV": -11.7, "upper_mark_eV": -3.8}, "In 5p": {"electrons_per_atom": 1.6, "centre_eV": null, "lower_mark_eV": null, "upper_mark_eV": -1.3}, "Te 5s": {"electrons_per_atom": 1.7, "centre_eV": -10.24, "lower_mark_eV": -10.7, "upper_mark_eV": -7.5}, "Te 5p": {"electrons_per_atom": 4.6, "centre_eV": -1.53, "lower_mark_eV": -3.9, "upper_mark_eV": -0.4}, "S 3p": {"electrons_per_atom": 4.9, "centre_eV": -2.41, "lower_mark_eV": -4.6, "upper_mark_eV": -1.1}}, "shares_within_0.3_eV_of_the_valence_band_top_percent": {"Te 5p": 82, "S 3p": 11, "In 5p": 3, "In 5s": 1, "the rest": 3}, "shares_within_0.3_eV_of_the_conduction_band_bottom_percent": {"In 5s": 30, "Te 5p": 19, "S 3p": 12, "Te 5s": 8, "In 5p": 2, "the rest": 28}, "shares_of_the_highest_filled_state_percent": {"Te 5p": 74, "S 3p": 20, "In 5p": 3, "the rest": 2}, "shares_of_the_lowest_empty_state_percent": {"In 5s": 29, "Te 5p": 16, "Te 5s": 10, "S 3p": 10, "In 5p": 1, "the rest": 34}}, "ground_state": {"method": "r²SCAN+rVV10", "program": "our DFT code", "energy_above_hull_meV_per_atom": 19, "magnetic_order": "none"}, "notes_on_the_results": {"notes": ["Part of In 5p lies far down, among the s bands, which pull its lower mark down to −11.7 eV, and can pull its centre too, which comes out at −4.62 eV, so neither is given as a value."]}, "run_times": {"this_property": ["Our DFT code, r²SCAN+rVV10 single point with density of states (8 atoms, 5×5×5 k-mesh, 10×10×10 k-mesh for the density of states): 51 s on 16 vCPUs (Intel Xeon)."]}}